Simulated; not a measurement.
{"material": "amorphous SiO₂/largely crystalline HfO₂ with an oxide layer of 75% Sr and 25% Ho", "family": "dipole layers between amorphous silica and largely crystalline hafnia", "design": {"dopant": "Sr", "codopant": "Ho", "share": 25}, "added_cations_1e14_per_cm2": {"Ho": 1.81, "Sr": 5.44}, "method": "Learned potentials made this structure. NEP89 quenched the two films, and PET-MAD relaxed them, and then, with every mass set to 25 u, melted the middle of the stack at 5000 K, held it at 3200 K for 4.5 ps, cooled it to 1400 K in 9 ps and then to 100 K, and relaxed it. r²SCAN in our DFT code at 500 eV (PAW, Γ point, dipole correction) then relaxed it for up to 12 steps, towards 0.12 eV/Å. Atoms tagged 0 stayed where the potentials put them, and those tagged 2 moved as one body. The undoped stacks' and crystalline oxides' values were calculated beforehand in our DFT code, with the same PAW files. A threshold shift is the vacuum step of a blank, which is the same stack with a layer of HfO₂, less this stack's. The learned potential is poor for open 4f shells, so it melted Y in place of Ho, and only the DFT relaxation tells the two apart. There Ho is trivalent, with its 4f electrons held in the core, so their levels are left out of the gap.", "check_against_measurements": "This method missed its check: for six elements, differences between mean shifts were 0.32 V off, where 0.25 was allowed and predicting no change gives 0.44. That supports a large change's direction, and not its size. The other quantities are unchecked. No measured shift was compared for Ho. Measured with Sr alone, in other stacks: the most negative of five caps of unknown dose (Kirsch et al., Applied Physics Letters, 2008), whose shifts were 0.25 to 0.6 V in size (Sivasubramani et al., VLSI Symposium 2007).", "limits": "There is no silicon channel, gate metal or fixed charge, and the layer was put at the interface by hand. The potentials have no explicit long-range electrostatics. PET-MAD's energies favour large dipoles more than r²SCAN's do, so it probably exaggerates differences between layers. The slab's free faces can set its gap. The melt's height is fixed by an assumed volume for each oxide, which the added thickness mostly repeats.", "note": "This is one small glass. Its step scatters from glass to glass by 0.6 to 1.2 V, depending on the layer, so only the mean of many is a prediction. A state's shares are as our DFT code divides it among the atoms, and another division would give other shares.", "caution": "Some of these results are doubtful; see the notes after them.", "zero_of_the_shifts": "The blank only adds HfO₂ to HfO₂, which should shift nothing, yet its vacuum step lies 0.26 ± 0.05 V from that of the stack with no layer, for an unknown cause. So the zero of these shifts is unsure by about that much, and those from the blank were mostly more negative than the measured ones.", "threshold_shift_of_all_cells_V": {"mean": -0.954, "standard_error": 0.081, "cells": 128, "mean_from_the_stack_with_no_layer": -0.689}, "r2SCAN": {"vacuum_step_hafnia_less_silica_eV": 0.39, "slab_gap_eV": 3.566, "highest_filled_state_shares": {"O": 0.95, "Si": 0.0, "Hf": 0.04, "Sr": 0.01, "Ho": 0.0}, "lowest_empty_state_shares": {"O": 0.7, "Si": 0.26, "Hf": 0.0, "Sr": 0.04, "Ho": 0.0}, "threshold_shift_V": -1.975, "largest_force_left_eV_per_angstrom": 0.066, "dopants": {"Ho": {"effective_coordination_number": 5.05, "oxygen_bond_angstrom": 2.226, "share_of_its_oxygens_on_Si": 0.18, "share_of_its_oxygens_on_Hf": 0.82}, "Sr": {"effective_coordination_number": 5.04, "oxygen_bond_angstrom": 2.502, "share_of_its_oxygens_on_Si": 0.63, "share_of_its_oxygens_on_Hf": 0.48}}, "Si_O_Si_bridges": 43, "oxygens_on_one_Si": 10, "O_O_bonds": 0}, "structure_from_the_learned_potentials": {"cell_angstrom": [10.5, 10.5, 29.0], "elements": "O O Si O O O O Si O O O Si O O O Si O Si Si O O O O O O O Si O Si Si O O O Si O O Si O Si O Si O O O O Si O O Si O Si O O O O Si O O Si O O Si Si O O Si Si O Si Si O O O Hf O Hf O Hf Hf Hf Hf Hf O O O O O Hf O O O O O O O Hf O Hf O Hf O Hf O O Hf O Hf O Hf O O O Hf O O O O Hf O O O O O Hf O Hf Hf O O O Hf O Hf O O O O Hf O Hf O O O O O O Sr O Sr Sr O Ho O Ho O O Sr O Sr Sr O", "tags": "01110110011110011111010011011001010100000110011000001100011110110000110111122212122222121112121122212221112212111122212212121121121111112222212111111111111111111", "positions_angstrom": [[8.967, 6.445, 8.21], [10.395, 10.136, 13.095], [0.793, 2.0, 10.842], [4.946, 6.62, 9.899], [9.405, 0.626, 8.096], [8.76, 6.736, 12.635], [9.26, 4.978, 10.355], [9.169, 3.607, 6.341], [5.308, 5.463, 5.382], [5.747, 2.975, 13.683], [7.562, 9.044, 12.477], [7.59, 7.472, 11.918], [6.191, 6.715, 12.236], [7.286, 8.563, 7.973], [1.901, 3.538, 7.623], [1.35, 0.229, 13.209], [8.873, 0.077, 10.686], [2.029, 4.303, 9.007], [9.842, 10.368, 9.439], [2.9, 9.507, 9.781], [4.008, 9.13, 7.462], [3.605, 4.677, 9.174], [6.119, 5.39, 7.815], [0.86, 5.498, 8.883], [4.059, 0.571, 11.524], [7.454, 1.138, 12.672], [3.455, 10.267, 8.458], [10.391, 4.594, 12.844], [3.365, 9.588, 11.336], [6.698, 5.622, 6.263], [3.082, 10.198, 5.3], [0.693, 0.655, 9.933], [2.336, 0.606, 7.634], [7.609, 10.405, 11.617], [7.866, 4.524, 5.916], [1.538, 1.614, 12.246], [9.377, 0.523, 6.469], [7.292, 7.122, 5.907], [1.704, 3.716, 6.02], [3.676, 7.601, 5.167], [1.979, 0.696, 6.039], [4.324, 8.369, 11.68], [0.906, 8.535, 17.06], [3.804, 6.419, 7.347], [4.608, 0.813, 8.981], [4.736, 6.804, 11.525], [6.384, 10.405, 10.565], [8.884, 2.026, 6.016], [8.414, 7.812, 8.884], [9.402, 3.874, 7.926], [4.685, 5.792, 8.538], [0.396, 0.261, 5.891], [1.753, 3.211, 10.221], [3.753, 5.833, 12.363], [2.661, 4.949, 5.457], [9.754, 5.168, 8.831], [0.123, 4.007, 5.658], [7.877, 3.763, 12.309], [6.745, 2.616, 12.496], [9.823, 7.706, 15.02], [7.732, 7.591, 10.308], [7.172, 8.71, 6.339], [9.404, 4.073, 11.718], [5.779, 2.43, 11.083], [8.358, 9.813, 5.97], [4.127, 9.036, 5.846], [3.829, 6.07, 5.764], [2.122, 2.226, 5.463], [0.52, 7.291, 16.023], [5.234, 1.004, 10.467], [5.762, 9.239, 5.673], [9.769, 8.768, 9.105], [1.733, 6.973, 14.951], [7.287, 4.853, 17.895], [2.111, 3.602, 18.142], [3.779, 9.462, 22.298], [0.278, 5.581, 23.778], [2.026, 1.626, 23.402], [2.088, 7.474, 20.009], [7.275, 4.218, 22.308], [6.045, 7.664, 16.66], [2.028, 6.878, 23.406], [9.018, 5.628, 21.827], [7.28, 8.026, 23.833], [9.015, 0.377, 21.815], [0.277, 8.024, 23.829], [3.861, 6.516, 20.03], [0.277, 4.215, 22.304], [7.228, 8.485, 20.345], [1.85, 0.83, 17.776], [7.388, 6.261, 16.416], [5.53, 8.348, 22.018], [0.267, 6.609, 20.079], [2.026, 5.627, 21.823], [0.227, 3.829, 20.19], [5.347, 7.916, 19.821], [7.275, 2.773, 23.831], [7.277, 9.464, 22.299], [9.024, 3.102, 22.015], [9.08, 7.844, 19.808], [9.026, 8.348, 22.015], [0.276, 9.463, 22.3], [7.272, 0.331, 23.773], [5.805, 6.349, 18.499], [3.827, 5.06, 18.548], [0.404, 9.081, 20.042], [9.023, 1.627, 23.401], [5.525, 3.101, 22.017], [2.068, 2.071, 19.425], [5.528, 5.63, 21.825], [3.622, 8.981, 20.202], [5.508, 3.567, 18.189], [8.98, 2.61, 19.801], [3.923, 1.357, 19.513], [3.779, 0.328, 23.772], [2.029, 3.098, 22.012], [0.277, 2.771, 23.824], [0.066, 10.212, 18.101], [5.524, 0.378, 21.813], [3.778, 8.023, 23.829], [8.74, 6.149, 18.767], [2.027, 8.348, 22.014], [8.811, 9.156, 18.37], [5.529, 6.877, 23.411], [3.373, 3.592, 14.803], [5.26, 3.171, 15.871], [5.525, 1.624, 23.402], [2.08, 6.193, 18.383], [3.862, 3.846, 20.208], [0.269, 0.33, 23.771], [5.511, 2.461, 19.878], [7.285, 3.904, 20.183], [0.152, 5.208, 18.616], [9.373, 0.636, 16.807], [2.174, 9.508, 12.397], [0.037, 1.311, 19.483], [7.274, 5.581, 23.789], [9.026, 6.878, 23.41], [3.774, 2.77, 23.831], [3.777, 4.214, 22.305], [2.024, 0.375, 21.819], [6.935, 9.231, 15.936], [3.777, 5.58, 23.78], [9.113, 3.702, 18.13], [4.479, 7.752, 15.518], [7.128, 3.774, 16.114], [0.495, 7.461, 12.848], [9.846, 2.611, 11.103], [1.434, 2.552, 15.985], [8.692, 5.368, 14.678], [5.313, 1.306, 16.465], [7.14, 0.161, 17.541], [5.497, 9.02, 18.139], [3.557, 5.949, 14.779], [1.999, 0.572, 14.622], [7.271, 1.439, 19.372], [8.829, 9.849, 14.758], [0.095, 5.803, 16.628], [3.514, 10.002, 16.443], [3.512, 3.25, 12.474], [4.418, 5.084, 16.574]]}, "structure_after_r2SCAN": {"cell_angstrom": [10.5, 10.5, 29.0], "elements": "O O Si O O O O Si O O O Si O O O Si O Si Si O O O O O O O Si O Si Si O O O Si O O Si O Si O Si O O O O Si O O Si O Si O O O O Si O O Si O O Si Si O O Si Si O Si Si O O O Hf O Hf O Hf Hf Hf Hf Hf O O O O O Hf O O O O O O O Hf O Hf O Hf O Hf O O Hf O Hf O Hf O O O Hf O O O O Hf O O O O O Hf O Hf Hf O O O Hf O Hf O O O O Hf O Hf O O O O O O Sr O Sr Sr O Ho O Ho O O Sr O Sr Sr O", "tags": "01110110011110011111010011011001010100000110011000001100011110110000110111122212122222121112121122212221112212111122212212121121121111112222212111111111111111111", "positions_angstrom": [[8.967, 6.445, 8.21], [10.333, 10.196, 12.971], [0.762, 2.0, 10.798], [4.94, 6.663, 9.86], [9.405, 0.626, 8.096], [8.738, 6.614, 12.509], [9.287, 4.959, 10.356], [9.169, 3.607, 6.341], [5.308, 5.463, 5.382], [5.641, 2.953, 13.583], [7.583, 8.992, 12.442], [7.566, 7.422, 11.883], [6.15, 6.705, 12.205], [7.286, 8.563, 7.973], [1.901, 3.538, 7.623], [1.284, 0.288, 13.159], [8.833, 0.052, 10.649], [2.026, 4.31, 9.003], [9.833, 10.358, 9.434], [2.888, 9.521, 9.783], [4.008, 9.13, 7.462], [3.605, 4.68, 9.169], [6.119, 5.39, 7.815], [0.86, 5.498, 8.883], [4.062, 0.585, 11.52], [7.408, 1.11, 12.636], [3.455, 10.267, 8.458], [10.32, 4.413, 12.911], [3.349, 9.618, 11.347], [6.698, 5.622, 6.263], [3.082, 10.198, 5.3], [0.685, 0.636, 9.912], [2.336, 0.606, 7.634], [7.581, 10.364, 11.596], [7.866, 4.524, 5.916], [1.532, 1.639, 12.18], [9.377, 0.523, 6.469], [7.292, 7.122, 5.907], [1.704, 3.716, 6.02], [3.676, 7.601, 5.167], [1.979, 0.696, 6.039], [4.316, 8.4, 11.661], [0.614, 8.752, 16.879], [3.804, 6.419, 7.347], [4.608, 0.813, 8.981], [4.705, 6.838, 11.483], [6.354, 10.352, 10.551], [8.884, 2.026, 6.016], [8.414, 7.812, 8.884], [9.402, 3.874, 7.926], [4.685, 5.792, 8.538], [0.396, 0.261, 5.891], [1.727, 3.208, 10.184], [3.674, 5.874, 12.246], [2.661, 4.949, 5.457], [9.754, 5.168, 8.831], [0.123, 4.007, 5.658], [7.815, 3.731, 12.24], [6.686, 2.593, 12.448], [9.617, 7.866, 14.817], [7.695, 7.577, 10.275], [7.172, 8.71, 6.339], [9.362, 4.02, 11.714], [5.792, 2.418, 11.002], [8.358, 9.813, 5.97], [4.127, 9.036, 5.846], [3.829, 6.07, 5.764], [2.122, 2.226, 5.463], [0.289, 7.481, 15.861], [5.237, 0.985, 10.456], [5.762, 9.239, 5.673], [9.774, 8.756, 9.094], [1.538, 7.141, 14.839], [6.961, 5.091, 17.711], [1.775, 3.849, 17.892], [3.428, 9.764, 22.032], [-0.073, 5.883, 23.512], [1.675, 1.927, 23.135], [1.758, 7.707, 19.784], [6.924, 4.52, 22.042], [5.822, 7.904, 16.41], [1.677, 7.18, 23.14], [8.666, 5.93, 21.56], [6.928, 8.328, 23.567], [8.664, 0.679, 21.549], [-0.074, 8.326, 23.562], [3.531, 6.759, 19.776], [-0.074, 4.517, 22.037], [6.889, 8.765, 20.082], [1.507, 1.092, 17.582], [7.101, 6.446, 16.17], [5.179, 8.65, 21.751], [-0.07, 6.871, 19.848], [1.675, 5.929, 21.556], [-0.084, 4.07, 19.952], [5.022, 8.162, 19.571], [6.924, 3.075, 23.564], [6.926, 9.766, 22.032], [8.673, 3.404, 21.748], [8.741, 8.091, 19.577], [8.675, 8.65, 21.748], [-0.075, 9.765, 22.033], [6.92, 0.633, 23.506], [5.511, 6.598, 18.273], [3.482, 5.299, 18.315], [0.047, 9.348, 19.805], [8.672, 1.929, 23.134], [5.174, 3.403, 21.75], [1.717, 2.357, 19.222], [5.177, 5.932, 21.558], [3.282, 9.226, 19.914], [5.159, 3.783, 17.967], [8.634, 2.847, 19.58], [3.567, 1.61, 19.272], [3.428, 0.63, 23.505], [1.678, 3.4, 21.745], [-0.074, 3.073, 23.557], [-0.241, 10.469, 17.928], [5.173, 0.68, 21.546], [3.426, 8.324, 23.562], [8.408, 6.404, 18.532], [1.676, 8.65, 21.748], [8.499, 9.372, 18.11], [5.178, 7.179, 23.145], [3.207, 3.73, 14.627], [5.003, 3.328, 15.763], [5.174, 1.926, 23.135], [1.74, 6.425, 18.166], [3.496, 4.081, 19.96], [-0.082, 0.632, 23.505], [5.16, 2.677, 19.657], [6.939, 4.17, 19.92], [-0.183, 5.451, 18.409], [9.054, 0.909, 16.646], [2.163, 9.562, 12.411], [-0.304, 1.566, 19.285], [6.923, 5.883, 23.522], [8.675, 7.18, 23.144], [3.423, 3.072, 23.564], [3.426, 4.516, 22.039], [1.673, 0.677, 21.552], [6.719, 9.468, 15.7], [3.426, 5.882, 23.514], [8.796, 3.947, 17.919], [4.273, 7.944, 15.254], [6.855, 3.949, 15.958], [0.339, 7.673, 12.764], [9.799, 2.58, 11.025], [1.168, 2.794, 15.732], [8.555, 5.421, 14.64], [5.06, 1.474, 16.368], [6.861, 0.374, 17.339], [5.221, 9.259, 17.887], [3.355, 6.143, 14.596], [1.834, 0.691, 14.586], [6.937, 1.69, 19.151], [8.711, 10.032, 14.68], [-0.188, 5.994, 16.423], [3.256, 10.221, 16.459], [3.472, 3.305, 12.378], [4.125, 5.307, 16.377]]}, "notes_on_the_results": {"known_limit": "Where our DFT code holds a lanthanide's 4f shell in the core, it uses pslibrary's PAW files with an added f projector. That projector was set by agreement with VASP, so a repeat in VASP isn't wholly independent. "}, "run_times": ["melt and quench of 2 cells with the learned potential PET-MAD, 64 runs (161 atoms): 2,515 to 6,656 s each on 4 vCPUs (AMD EPYC, Intel Xeon).", "r²SCAN relaxation in our DFT code, 128 runs (161 atoms): 128 to 1,848 s each on 16 vCPUs (AMD EPYC, Intel Xeon).", "HSE06 single point in our DFT code, 4 runs (161 atoms): 502 to 836 s each on 16 vCPUs (AMD EPYC, Intel Xeon)."]}